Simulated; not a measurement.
{"formula": "Li2BaAsH", "space_group": "Cmcm", "property": "effective masses", "method": {"name": "r²SCAN without spin–orbit coupling or phonons, as the bare bands' conductivity masses, averaged over each edge's carriers at 300 K", "program": "The DFT code and BoltzTraP2 26.3.1", "known_error": "In our tests against HSE06 with spin–orbit coupling, r²SCAN's mean masses were 8% off for the electrons of 12 semiconductors and 13% off for the holes of nine, which were mostly too light."}, "notes": ["A carrier's mass is the harmonic mean over directions.", "The distance to the next band is the least at one k-point, among the states within 0.1 eV of the edge.", "Coordinates of k are in the reciprocal axes of the conventional cell.", "The remaining notes are on the crystal's structure and ground state.", "The gap in r²SCAN is typically 20 to 30% too narrow, by our tests."], "values": {"electron_mass_mₑ": 0.47, "electron_masses_by_direction_mₑ": {"along a": 0.3, "along b": 0.61, "along c": 0.74}, "electron_density_of_states_mass_mₑ": 0.49, "effective_density_of_conduction_states_at_300_K_per_cm3": 8.6e+18, "conduction_bottom_at": "zone-boundary point k = (0, 1, 0)", "distance_to_the_next_conduction_band_eV": 0.34, "hole_mass_mₑ": 0.44, "hole_masses_by_direction_mₑ": {"along c": 0.23, "along a": 0.44, "along b": 3.9}, "hole_density_of_states_mass_mₑ": 0.74, "effective_density_of_valence_states_at_300_K_per_cm3": 1.6e+19, "valence_top_at": "zone-boundary point k = (0, 1, 0)", "distance_to_the_next_valence_band_eV": 0.09}, "structure": {"cell": {"a": 4.389, "b": 11.716, "c": 7.308}, "sites": [["Li", "8f", 0, 0.1675, 0.0635], ["Ba", "4c", 0, 0.4327, 0.25], ["As", "4c", 0, 0.7126, 0.25], ["H", "4a", 0, 0, 0]], "relaxed_in": "r²SCAN", "starting_structure": "a calculated one from the Alexandria database"}, "ground_state": {"method": "r²SCAN", "program": "dft", "energy_above_hull_meV_per_atom": 0, "magnetic_order": "none"}, "run_times": {"this_property": ["r²SCAN single point with band energies (10 atoms, 48 k-points, bands at 60 k-points): 9 s on 4 vCPUs (AMD EPYC).", "r²SCAN single point with band energies, 5 runs (10 atoms, 48 k-points): from 7 s (bands at 200 k-points) to 12 s (bands at 182 k-points) on 16 vCPUs, summing to 41 s.", "BoltzTraP2, band interpolation and Boltzmann transport (10 atoms, 4 bands, 660 irreducible k-points): 32 s on 4 vCPUs (Intel Xeon).", "Together these used 14 vCPU-minutes."]}}